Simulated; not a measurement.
{"fragment": "CH3C(CH2)C(CH2)(CH3)O", "formula": "C6H10O", "face": "Ru(0001)", "about": "Part of a network of reactions for the thermal atomic layer deposition of Ru on itself. The slab was cut from the crystal at rev-vdW-DF2's lattice (a = 2.711, c = 4.276 Å), and is 6.4 Å thick, with its lowest 50% of atoms held. In rev-vdW-DF2's tests of this slab with Cl, CO and an adatom, a finer k-mesh than the energies' moved an energy of adsorption by up to 0.01 eV (0.5%), a wider cell (where the site was the same) by 0.01 eV (0.6%), and more held layers by 0.07 eV (3.3%), where the percentages are of those energies' mean size.", "method": "Plane-wave PAW DFT. rev-vdW-DF2 made the structures and vibrations, from starts that learned potentials proposed, and r²SCAN+rVV10, optB88-vdW and RPBE are single points on those structures. optB88-vdW is close kin to rev-vdW-DF2, so their agreement shows little, and RPBE has no dispersion, so it binds large fragments too weakly. A star marks what is adsorbed. Each fragment is alone in its cell on a clean face, where a film that grows is crowded and rough. Energies are electronic, with no zero-point energy unless they say so. The slab is Ru64, with its lowest 32 atoms held, in a cell of 1.02 nm² by 25 Å, with a dipole correction. Its k-mesh is 2×2 shifted for structures and 3×3 shifted for energies, which are extrapolated from a Gaussian smearing of 0.2 eV. Each energy had a search for lower electronic states. rev-vdW-DF2's also tested for a magnet, and the other methods have spin only where it found one. Free molecules and solids were relaxed in rev-vdW-DF2 too, in cells and meshes of their own, and each method has one cutoff for them and the slab. Atoms count as bonded within 1.22 times the sum of their covalent radii plus 0.1 Å, and hollows of different stacking aren't told apart. Wavenumbers are with the slab held still, so by the reduced mass the stretch of a bond to one of its atoms is too low, by up to about half where that atom is much the lighter.", "search": "The learned potential PET-MAD relaxed 64 starts, which were made by docking it at random sites. It then tried 32 changes to the lowest. Another learned potential relaxed 96 more starts. DFT relaxed 5 of the proposed structures.", "known_errors": ["Against 9 binding energies of H, O and small molecules on Ru, Rh and Ir, derived from measurements, the mean absolute error was 0.33 eV (29% of the mean size) in rev-vdW-DF2, 0.49 (43%) in r²SCAN+rVV10, 0.33 (29%) in optB88-vdW and 0.29 (25%) in RPBE. In rev-vdW-DF2, all of them were too strong. RPBE's error is mostly that of NH₃ and two alkanes, which it binds too weakly or not at all. In rev-vdW-DF2, 7 differences between them of over 0.2 eV (0.61 on average) were 25% off, and 100% had the right sign. So rev-vdW-DF2 missed our pass mark (0.2 eV and 25%, with differences under 50% off and 85% right in sign). Trends between faces are barely tested. No measured case had a halogen, a precursor or a large ligand, or was on Mo or a compound.", "A random 75 early fragments were searched again, about three times as hard and from another seed. In rev-vdW-DF2 that found a state over 0.1 eV lower (3% of a mean formation energy) in 6 of them, by at most 0.8 eV. The larger ones among them had had about 50 to 65 starts on PET-MAD, where later ones have 112."], "first_starts_that_became_something_else_on_PET-MAD": {"dmbd* + O*": 4, "CH3C(CH2)C(CH3)O* + CH2*": 3, "cyclo[C(C(CH2)(CH3))(CH3)CH2O]*": 3, "CH3C(CH2)O* + CH3CCH2*": 2, "others": 2}, "formation_energy_eV": {"reaction": "6 CH4(g) + H2O(g) → CH3C(CH2)C(CH2)(CH3)O* + 8 H2(g)", "rev-vdW-DF2": 3.96, "r²SCAN+rVV10": 4.3, "optB88-vdW": 4.0, "RPBE": 6.81, "range": "2.85 eV, 60% of their mean size (0.34 eV without RPBE)", "signs": "agree"}, "in_rev-vdW-DF2": {"bonded": "C to 2 Ru; C to 1 Ru (×2); O to 1 Ru", "bonds_to_the_slab_Å": {"C1–Ru(s)": [2.2, 2.4], "C4–Ru(s)": [2.16], "C10–Ru(s)": [2.14], "O17–Ru(s)": [1.96]}, "own_bonds_Å": {"C1–C4": 1.46, "C4–C5": 1.51, "C4–C9": 1.55, "C9–C10": 1.54, "C9–C13": 1.54, "C9–O17": 1.42}, "bader_charge_e": -0.86, "bader_charges_e": {"C1": -0.27, "C4": -0.09, "C5": 0.02, "C9": 0.53, "C10": -0.19, "C13": 0.02, "O17": -0.96}, "work_function_eV": {"clean": 5.3, "with_it": 4.56}, "d_band_centre_of_the_bonded_atoms_when_clean_eV": -1.46, "largest_move_of_a_slab_atom_Å": 0.08, "wavenumbers_cm-1": "83 108 113 192 212 231 234 291 304 323 360 387 428 474 546 553 580 619 688 715 846 892 902 969 974 1000 1008 1049 1074 1097 1128 1186 1209 1297 1335 1345 1365 1404 1420 1430 1437 2576 2789 2885 2890 2940 2944 2958 2977 3016 3032", "poses_and_their_eV_above_it_on_the_structures_mesh": [["C to 2 Ru; C to 1 Ru (×2); O to 1 Ru", 0.0], ["C to 2 Ru; C to 1 Ru (×2); O to 1 Ru", 0.05], ["C to 1 Ru (×2); C to 2 Ru; O to 2 Ru", 0.2], ["C to 1 Ru (×3); O to 1 Ru", 0.25]], "structure_Å": "C1 0.00 0.00 1.80; H2 0.95 -0.47 2.16; H3 0.01 1.12 1.99; C4 -1.23 -0.67 2.21; C5 -1.07 -1.96 2.99; H6 -0.21 -2.54 2.61; H7 -0.89 -1.76 4.06; H8 -1.96 -2.60 2.91; C9 -2.45 0.20 2.60; C10 -3.75 -0.50 2.15; H11 -3.88 -1.48 2.64; H12 -4.60 0.13 2.47; C13 -2.47 0.48 4.11; H14 -2.64 -0.43 4.69; H15 -1.52 0.93 4.43; H16 -3.28 1.19 4.32; O17 -2.38 1.47 1.97; Ru(s) -1.08 -0.84 0.07; Ru(s) 0.30 1.56 0.01; Ru(s) -3.80 -0.81 0.04; Ru(s) -2.44 1.55 0.02"}, "run_times": ["a search for a fragment's poses with the learned potential PET-MAD (81 atoms): 189 s on 16 vCPUs (AMD EPYC).", "relaxations with a learned potential, and not DFT (81 atoms): 20 s on one shared H100.", "rev-vdW-DF2 relaxation of a slab, 6 runs (64 to 81 atoms): 29 to 152 s each on 16 vCPUs (AMD EPYC).", "rev-vdW-DF2 single point on a slab, with a search for lower electronic states, 3 runs (64 to 81 atoms): 18 to 319 s each on 16 vCPUs (AMD EPYC).", "r²SCAN+rVV10 single point on a slab, with a search for lower electronic states, 2 runs (64 to 81 atoms): 115 to 134 s each on 16 vCPUs (AMD EPYC).", "optB88-vdW single point on a slab, with a search for lower electronic states, 2 runs (64 to 81 atoms): 35 to 43 s each on 16 vCPUs (AMD EPYC).", "RPBE single point on a slab, with a search for lower electronic states, 2 runs (64 to 81 atoms): 31 to 62 s each on 16 vCPUs (AMD EPYC).", "rev-vdW-DF2 force constants of an adsorbate by finite differences in the DFT code, 3 runs (81 atoms): 468 to 552 s each on 16 vCPUs (AMD EPYC)."]}